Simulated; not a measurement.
{"formula": "La3InO6", "space_group": "Cmc2_1", "property": "surface energy and band edges", "of": {"face": "(1 0 0)", "termination": "half a plane of O, with La at 1.37 Å, half a plane of O at 1.71 Å and LaInO2 at 3.22 Å beneath it as cut"}, "method": {"name": "r²SCAN on a slab, with HSE06 for the band edges that are marked so", "program": "dft", "known_error": "In our tests on ten faces, ionisation energies were on average 0.4 eV off in HSE06 and 0.8 in r²SCAN, and up to 1.1 and 1.7 too low (MgO), and seven faces' affinities 0.3 and 0.4 eV off on average, and up to 0.9 and 1.2; the surface energy is untested."}, "notes": ["The band edges are the crystal's own, and leave out the face's states in the gap.", "The cut isn't flat, but goes round some atoms.", "The cut breaks 17.3 La–O (2.41 to 2.44 Å) bonds per nm², for the two new faces together.", "The slab is bare and stoichiometric. A learned potential (PET-OMat) chose its cut and starting positions, from which r²SCAN relaxed it, with its middle held. A reconstruction may have been missed.", "The remaining notes are on the crystal's structure and ground state.", "The gap in r²SCAN is typically 20 to 30% too narrow, by our tests."], "caution": "Some of these results are doubtful; see the notes after them.", "structure": {"cell": {"a": 9.466, "b": 11.902, "c": 5.842}, "sites": [["La", "4a", 0, 0.1034, 0], ["La", "8b", 0.1958, 0.3934, 0.0432], ["In", "4a", 0, 0.314, 0.5678], ["O", "4a", 0, 0.2823, 0.2256], ["O", "4a", 0, 0.4681, 0.734], ["O", "8b", 0.1594, 0.0135, 0.2732], ["O", "8b", 0.1595, 0.2365, 0.7569]], "relaxed_in": "r²SCAN", "starting_structure": "a calculated one from the Alexandria database", "slab": {"atoms": 100, "thickness_A": 23.7, "surface_cell": {"a": 5.84, "b": 11.9, "gamma": 90.0}}}, "values": {"surface_energy_J_per_m2": 1.04, "ionisation_energy_eV": 5.7, "electron_affinity_eV": 2.42, "ionisation_energy_hse06_eV": 6.36, "electron_affinity_hse06_eV": 2.09, "gap_at_face_eV": 2.99, "filled_surface_states_above_valence_top_eV": 0.29, "tensile_surface_stress_averaged_over_directions_N_per_m": -0.1, "outer_atoms_move_out_from_slab_middle_A": {"O": -1.08}}, "ground_state": {"method": "r²SCAN", "program": "dft", "energy_above_hull_meV_per_atom": 29, "magnetic_order": "none"}, "notes_on_the_results": {"notes": ["Relaxing forms new In–O bonds of 2.21 Å.", "It moves O atoms by up to 1.9 Å, so the values are of a face that has rearranged, and may no longer end as it was cut."]}, "run_times": {"this_property": ["The learned potential PET-OMat, first guess at the structure, which DFT may not use (20 atoms): 11 s on 4 vCPUs (AMD EPYC).", "The learned potential PET-OMat, screening and relaxations of candidate slabs, 3 runs (at most 128 atoms): from 1.9 min (1 face) to 13 min (13 faces) on 16 vCPUs, summing to 17 min.", "r²SCAN relaxation in a fixed cell (40 atoms, 9 k-points, cell with vacuum, 6 steps): 4 s on one H100 GPU.", "r²SCAN relaxation in a fixed cell, 7 runs (cell with vacuum): from 27 s (40 atoms, 6 k-points, 6 steps) to 2.1 min (100 atoms, 6 k-points, 7 steps) on 16 vCPUs (AMD EPYC), summing to 6.7 min.", "r²SCAN single point, 7 runs: from 13 s (20 atoms, 48 k-points) to 64 s (40 atoms, 12 k-points, cell with vacuum) on 4 vCPUs, summing to 4.5 min.", "r²SCAN single point, 8 runs (cell with vacuum): from 23 s (40 atoms, 12 k-points) to 89 s (100 atoms, 8 k-points) on 16 vCPUs (AMD EPYC), summing to 5.8 min.", "r²SCAN single point with band energies, 4 runs (cell with vacuum): from 94 s (60 atoms, 12 k-points, bands at 18 k-points) to 4.3 min (100 atoms, 8 k-points, bands at 18 k-points) on 16 vCPUs (AMD EPYC), summing to 9.5 min.", "r²SCAN single point with band energies, 2 runs (20 atoms, bands at 1 k-point): 14 s (16 k-points) and 22 s (36 k-points) on 4 vCPUs (AMD EPYC).", "HSE06 single point with band energies (20 atoms, 16 k-points, bands at 2 k-points): 40 s on 16 vCPUs (AMD EPYC).", "HSE06 single point, 4 runs (6 k-points, cell with vacuum): from 15 min (40 atoms) to 93 min (60 atoms) on 16 vCPUs (AMD EPYC), summing to 2.4 h.", "Together these used 49 vCPU-hours and 4 s of an H100.", "These runs were for 4 cuts of its faces together."]}}